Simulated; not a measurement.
{"formula": "Co2FeGa", "space_group": "Fm-3m", "property": "optical response and colour of a metal", "method": {"name": "r²SCAN", "program": "dft", "known_error": "In our tests on 21 metals, its reflectance near 633 nm missed the measured one by 4 percentage points in the median, but by 19 to 28 in copper, TiN and AuAl₂, and in an earlier test by 38 in VN."}, "notes": ["The spectrum is that of independent particles, without local fields or spin–orbit coupling. The free electrons' damping isn't calculated, but taken as 0.1 eV. The transitions between bands are smeared by 0.1 eV, and their lifetimes, which would smooth peaks and dips, are left out.", "A reflectance is a flat surface's at normal incidence, and the colour is that of its mirror reflection in daylight. They and ε are means over polarisations. The film is free-standing and has that mean ε, and the sunlight is AM1.5G. The sphere is far smaller than the wavelength, and a value for a range is a mean over photon energy. The dip is the lowest clear local minimum from 390 to 750 nm, and its place is only rough.", "These are the figures of the magnetic order that is given, and can change much with that order. The plasma energy and colour can be far off if the moments are false.", "The lowest plasmon is taken as the first energy at which ε₁ rises through zero with an ε₂ under 2, or under 5 if that zero is sharp. The strongest peak of energy loss can lie far higher.", "The remaining notes are on the crystal's structure and ground state.", "r²SCAN can give a metal moments that are too large, or that the real one lacks, and can choose the wrong order."], "structure": {"cell": {"a": 5.671}, "sites": [["Co", "8c", 0.25, 0.25, 0.25], ["Fe", "4a", 0, 0, 0], ["Ga", "4b", 0.5, 0.5, 0.5]], "relaxed_in": "r²SCAN", "starting_structure": "a measured one from the Crystallography Open Database"}, "values": {"unscreened_plasma_energy_of_free_electrons_eV": 5.98, "lowest_plasmon_eV": 1.14, "interband_onset_eV": null, "width_of_clear_window_above_plasmon_eV": 0.0, "reflectance_percent": {"450 nm": 54, "550 nm": 72, "633 nm": 61, "650 nm": 60}, "permittivity_at_633_nm": {"ε1": 9.5, "ε2": 38}, "dip_in_reflectance": {"wavelength_nm": 460, "reflectance_percent": 53}, "interband_ε2": {"0.5 eV": 4.9, "0.75 eV": 1.6, "1 eV": 1.7, "1.25 eV": 3.3, "1.5 eV": 18, "2 eV": 40, "3 eV": 15, "5 eV": 6.2}, "colour_CIELAB": {"L*": 86, "a*": -10, "b*": 12, "C*": 15}, "sunlight_absorbed_by_an_opaque_piece_percent": 40, "daylight_through_a_10_nm_film_percent": 13, "absorption_of_a_small_sphere_in_water_um2_per_um3": {"400 to 700 nm": 13, "700 to 1350 nm": 6.1}, "mean_interband_ε2_from_800_to_2500_nm": 4.6}, "ground_state": {"method": "r²SCAN", "program": "dft", "energy_above_hull_meV_per_atom": 0, "magnetic_order": "ferromagnetic"}, "notes_on_the_results": {"notes": ["With the transitions between bands, the lowest plasmon lies at 1.14 eV, where the mean ε₁ rises through zero and ε₂, with the free electrons' part, is 4.8. With such a loss a zero counts only if its width is under a fifth of its energy, and this one's is 0.13 eV, which depends on the assumed damping.", "Up to 8 eV, the mean ε₂ of the transitions between bands has a local peak of 43 at 2.1 eV. It is already over 1 at 0.3 eV, the lowest energy that is looked at, so no onset is given. It is over 1 at the plasmon, so no clear window, in which it would stay under 1, opens there.", "Between 0.5 and 5 eV, a small sphere of it in water absorbs with its most prominent peak at 1.09 eV, where its cross-section for each volume is 24 μm² per μm³ and ε is −3.6 + 4.9i. By 5 eV that cross-section has risen further, to 61. The sphere's plasmon needs ε₁ near −3.5 and a small ε₂."]}, "run_times": {"this_property": ["r²SCAN single point with independent-particle optics (4 atoms, 17×17×17 k-mesh, 31 empty bands, spin-polarised): 4.9 min on 4 vCPUs (Intel Xeon)."]}}